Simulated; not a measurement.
{"material": "5 layers of MoS₂, stacked as AbA BcB CbC BaB AbA", "series": ["5 layers of MoS₂: the stacking changes"], "method": "Plane-wave PAW DFT in VASP, with static nuclei and a dipole correction, for a free-standing stack. It's relaxed in r²SCAN+rVV10 at 380 eV and 12×12 k-points, and again in each of rev-vdW-DF2, optB86b-vdW and LDA, on that method's own lattice. The lattice is the lone layer's. HSE06-D3(BJ) gives single points on the r²SCAN+rVV10 structures, at 350 eV and 6×6 k-points. Levels are generalised Kohn–Sham ones, on the mesh and the lines of symmetry, or for HSE06 on its mesh and at the main method's edges and valleys. Spin–orbit coupling is left out unless it's named, and starts with spin were tried in r²SCAN+rVV10. Each layer's type of structure is assumed, and it may never have been made in that form. The stacking is chosen, and keeps its threefold symmetry. It needn't be the lowest. The FFT grids are set by hand, so that compared runs share them, and VASP warns wherever one is under its accurate size.", "definitions": "A stacking's letters are its planes' sites from the bottom, with capitals for the anions and a space between layers. Two layers are parallel if the sites run the same way from the first plane of each to its second. The binding energy is against the layers alone on the same lattice, per area of one interface, and a spacing is between the facing planes of atoms. The potential's step is the electrostatic potential in the vacuum above less that below, and so is positive where the dipole points up. An electron's vacuum level is that much higher below than above. The polarisation is the dipole per area, which is ε₀ times the step. The moved electrons are those that cross the middle of a gap as the layers are put together.", "known_errors": ["Against measurements, r²SCAN+rVV10's mean absolute error, as a share of their mean, is 16% for the steps of BN's and four dichalcogenides' parallel stacks of 2 to 6 layers (chiefly Wang et al., arXiv:2108.07659, and Cao et al., arXiv:2407.20303; 14 values, mostly too low; 18% in changes between like cases, with 13 of 16 the right way; mark met); 0.3% for hexagonal layers' lattice constants, against their bulk crystals' (11 values, mostly too high; 2.2% in changes between like cases, with 53 of 53 the right way; mark met); 1.6% for the distances between layers' middles, against their bulk crystals' (13 values, mostly too high; 3.4% in changes between like cases, with 67 of 67 the right way; mark met). The marks are our own, and were set beforehand.", "r²SCAN+rVV10's steps are 10% off measured ones in bilayers and 20% in thicker stacks, for BN and dichalcogenides. It puts MoS₂'s above those of WS₂, MoSe₂ and WSe₂, where the one study of all four puts it lowest.", "The LDA has no long-range dispersion. Its binding energies in an early sample of bilayers differ from r²SCAN+rVV10's by 34% (144 cases, mostly below, and 50% at worst).", "Band edges and gaps weren't checked against measurements. These methods' gaps, HSE06's included, are usually under a free layer's quasiparticle gap."], "layers": [{"layer": "MoS₂", "structure": "trigonal prismatic (H)", "r²SCAN+rVV10": {"own_lattice_constant_A": 3.171, "strain_percent": 0.0, "size_of_its_own_step_V": 0.0}}], "each_layer_against_the_one_below": ["parallel", "antiparallel", "parallel", "antiparallel"], "lattice_constant_A": {"r²SCAN+rVV10": 3.171, "rev-vdW-DF2": 3.163, "optB86b-vdW": 3.161, "LDA": 3.12}, "binding_energy_meV_per_A2": {"r²SCAN+rVV10": 22.24, "LDA": 12.73}, "spacings_from_the_bottom_A": {"r²SCAN+rVV10": [3.098, 3.109, 3.09, 3.117], "rev-vdW-DF2": [3.017, 3.04, 3.017, 3.041], "optB86b-vdW": [3.038, 3.059, 3.038, 3.059], "LDA": [2.894, 2.928, 2.898, 2.925]}, "potential's_step_mV": {"r²SCAN+rVV10": -112.6, "rev-vdW-DF2": -126.3, "optB86b-vdW": -118.3, "LDA": -166.4, "HSE06-D3(BJ)": -103.1}, "methods_agree_on_its_sign": "yes", "polarisation_pC_per_m": {"r²SCAN+rVV10": -0.997, "rev-vdW-DF2": -1.118, "optB86b-vdW": -1.047, "LDA": -1.473, "HSE06-D3(BJ)": -0.913}, "rise_of_the_mean_potential_at_the_atoms_from_each_layer_to_the_next_mV": {"r²SCAN+rVV10": [-47.4, -0.7, -56.0, -8.6], "rev-vdW-DF2": [-53.1, -1.2, -61.9, -10.3], "rev-vdW-DF2 with spin–orbit coupling": [-53.0, -1.2, -61.8, -10.2], "optB86b-vdW": [-50.2, -1.2, -57.9, -9.1], "LDA": [-68.6, -1.9, -80.9, -15.4], "HSE06": [-43.8, -0.6, -51.3, -7.5]}, "electrons_moved_up_across_each_gap_1e12_per_cm2": {"r²SCAN+rVV10": [1.69, -0.05, 1.78, 0.05]}, "gap_eV": {"r²SCAN+rVV10": 1.064, "rev-vdW-DF2": 0.931, "rev-vdW-DF2 with spin–orbit coupling": 0.922, "optB86b-vdW": 0.966, "LDA": 0.792, "HSE06": 1.478}, "valence_and_conduction_edges_against_the_vacuum_above_eV": {"r²SCAN+rVV10": [-5.56, -4.495], "rev-vdW-DF2": [-5.577, -4.646], "rev-vdW-DF2 with spin–orbit coupling": [-5.573, -4.651], "optB86b-vdW": [-5.548, -4.582], "LDA": [-5.481, -4.689], "HSE06": [-5.796, -4.317]}, "their_places": {"r²SCAN+rVV10": ["Γ, with 2%, 15%, 35%, 38% and 10% on the layers from the bottom", "K, with 100%, 0%, 0%, 0% and 0% on the layers from the bottom"], "rev-vdW-DF2 with spin–orbit coupling": ["Γ, with 2%, 14%, 34%, 40% and 10% on the layers from the bottom", "0.53 of the way from Γ to K, with 22%, 36%, 28%, 11% and 3% on the layers from the bottom"], "HSE06": ["Γ, with 3%, 16%, 35%, 36% and 9% on the layers from the bottom", "K, with 100%, 0%, 0%, 0% and 0% on the layers from the bottom"]}, "r²SCAN+rVV10_structure": {"cell_A": [[2.7463, -1.5856, 0.0], [2.7463, 1.5856, 0.0], [0.0, 0.0, 43.0]], "fractional_positions": {"S": "0.0000 0.0000 0.1745; 0.0000 0.0000 0.2470; 0.3333 0.3333 0.3191; 0.3333 0.3333 0.3915; 0.6667 0.6667 0.4638; 0.6667 0.6667 0.5363; 0.3333 0.3333 0.6082; 0.3333 0.3333 0.6807; 0.0000 0.0000 0.7532; 0.0000 0.0000 0.8257", "Mo": "0.3333 0.3333 0.2108; 0.6667 0.6667 0.3553; 0.3333 0.3333 0.5001; 0.0000 0.0000 0.6444; 0.3333 0.3333 0.7894"}}, "run_times": ["r²SCAN+rVV10 relaxation in VASP, 3 runs (3 atoms): 91 to 119 s each on 8 vCPUs (AMD EPYC).", "r²SCAN+rVV10 relaxation in VASP (15 atoms): 964 s on 16 vCPUs (Intel Xeon).", "r²SCAN+rVV10 single point and bands in VASP (15 atoms): 371 s on 32 vCPUs (AMD EPYC).", "rev-vdW-DF2 relaxation in VASP, 3 runs (3 to 15 atoms): 71 to 1,754 s each on 8 vCPUs (AMD EPYC).", "rev-vdW-DF2 single point and bands in VASP (15 atoms): 226 s on 16 vCPUs (AMD EPYC).", "rev-vdW-DF2 single point and bands with spin–orbit coupling in VASP (15 atoms): 874 s on 32 vCPUs (AMD EPYC).", "optB86b-vdW relaxation in VASP, 3 runs (3 to 15 atoms): 59 to 538 s each on 8 vCPUs (AMD EPYC).", "optB86b-vdW single point and bands in VASP (15 atoms): 250 s on 16 vCPUs (AMD EPYC).", "LDA relaxation in VASP, 4 runs (3 to 15 atoms): 29 to 2,265 s each on 8 vCPUs (AMD EPYC).", "LDA single point and bands in VASP (15 atoms): 238 s on 16 vCPUs (AMD EPYC).", "r²SCAN+rVV10 single points with spin in VASP (15 atoms): 1,309 s on 16 vCPUs (AMD EPYC).", "r²SCAN+rVV10 single points of the layers, together and alone, in VASP (15 atoms): 551 s on 16 vCPUs (Intel Xeon).", "HSE06-D3(BJ) single point in VASP (15 atoms): 1,482 s on 32 vCPUs (AMD EPYC)."]}